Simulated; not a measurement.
{"material": "amorphous La₃₉Ti₃₇Si₂₄ oxide", "family": "optical oxide films and glasses", "design": {"base": "La", "second": "Si", "second_percent": 24, "third": "Ti", "third_percent": 37, "fourth": null, "fourth_percent": 0}, "nominal_atomic_percent": {"La": 13.9, "O": 64.35, "Si": 8.56, "Ti": 13.19}, "method": "One cell of this glass, which learned potentials quenched from the melt and DFT then relaxed. One cell's values scatter about the glass's. Springs kept the hot anions from pairing. So fast a quench leaves more disorder than a real glass has, and the composition may really crystallise or unmix. VASP then calculated the cells in r²SCAN+rVV10 at one k-point, without spin. A cell counts as relaxed if no force is over 0.15 eV/Å. A learned potential proposes how the ions follow a strain or a field, and directions in which it slides are pinned. That can leave one cell's modulus a fifth too high. The moduli are Voigt's averages, an upper bound. Neighbours are counted within 1.32 times the cation's usual distance to its three nearest anions, and their means are over the cations. The mean bond length averages each kind of bond's median. The formation energy is from the elements' crystals and molecules, whose runs had their own cutoff and k-meshes, with no correction. The electrons' responses are plain r²SCAN's. The spectrum is of independent electrons on a finer mesh, with the empty bands raised by HSE06's shift. Tauc's line is fitted where α is 30,000 to 200,000 per cm, and no gap is given where it ends well below the cells' lowest transitions. The index is at 633 nm, from ε∞ in a finite field, with that spectrum's dispersion.", "check_against_measurements": {"summary": "Against measurements on dense films and bulk glasses of oxides and oxynitrides, this method's mean error, and its root-mean-square error in a change, were: density 1% low and 5% (45 cases); Young's modulus 18% low and 21% (29 cases); index 1% high and 3% (34 cases); dielectric constant κ 3% low and 37% (76 cases); Tauc gap 13% low and 23% (31 cases, and 1 with no value). Over amorphous materials of all sorts, they were 1% high and 2% for 50 bond lengths, and 1% high and 13% for 53 coordination numbers. No formation energy or thermal conductivity was compared.", "properties": {"density": {"bar": "met", "least_change_taken_as_resolved": "12%"}, "Young's modulus": {"bar": "missed, with an error in a change of 21% (23% among films), against a bar of 11% and 64% for predicting no change", "least_change_taken_as_resolved": "26%"}, "refractive index": {"bar": "missed, with an error in a change of 4.1% among films, against a bar of 3.5% and 19% for predicting no change", "least_change_taken_as_resolved": "7%"}, "dielectric constant κ": {"bar": "missed, with an error in a change of 37% (45% among films), against a bar of 15% and 90% for predicting no change", "least_change_taken_as_resolved": "57%"}, "Tauc gap": {"bar": "missed, with an error in a change of 23%, against a bar of 9% and 39% for predicting no change", "least_change_taken_as_resolved": "26%"}, "mean bond length": {"bar": "missed, with an error in a change of 2.7% among films, against a bar of 2% and 22% for predicting no change", "least_change_taken_as_resolved": "4%"}, "mean coordination number": {"bar": "missed, with an error in a change of 13% (15% among films), against a bar of 10% and 69% for predicting no change", "least_change_taken_as_resolved": "17%"}}}, "known_limit": "In the comparison with measurements, five of nine films with much La or Zr had a calculated κ of 1.6 to 1.8 times the measured one, though two of LaLuO₃ had a third too little. So a rise in κ that comes from adding either may not be real.", "atoms_in_the_cell": {"La": 14, "O": 65, "Si": 9, "Ti": 13}, "density_g_per_cm3": 4.753, "youngs_modulus_gpa": 77.131, "mean_coordination": 5.889, "mean_bond_length_angstrom": 2.174, "formation_energy_ev_per_atom": -3.454, "static_dielectric_constant": 19.901, "refractive_index": 2.034, "tauc_gap_ev": 4.426, "bulk_modulus_gpa": 80.924, "shear_modulus_gpa": 28.756, "electronic_dielectric_constant": 3.991, "hse06_gap_between_levels_at_gamma_ev": 4.232, "failures": [], "structure_from_the_learned_potential": {"cubic_cell_side_angstrom": 11.047, "positions_angstrom": {"La": [[1.591, 0.112, 7.846], [6.928, 1.139, 4.167], [1.789, 5.516, 0.946], [7.675, 0.05, 0.608], [0.836, 3.195, 4.905], [5.674, 2.187, 8.352], [10.306, 2.578, 9.854], [2.37, 7.215, 4.398], [3.324, 9.215, 0.969], [7.917, 3.717, 1.504], [4.799, 5.647, 9.688], [4.402, 2.728, 1.568], [7.244, 7.221, 6.434], [8.454, 7.028, 0.248]], "O": [[6.178, 10.141, 5.899], [10.107, 5.019, 1.484], [8.308, 9.337, 7.354], [7.797, 3.485, 7.859], [8.413, 10.934, 2.876], [7.159, 6.087, 8.678], [5.746, 7.153, 3.574], [0.779, 6.53, 2.832], [9.508, 2.608, 5.684], [0.687, 5.706, 5.828], [6.356, 5.235, 5.71], [10.941, 9.314, 7.839], [1.979, 0.742, 5.398], [8.971, 4.712, 10.053], [1.679, 3.502, 2.746], [3.218, 5.438, 5.605], [3.689, 6.616, 7.826], [10.636, 9.413, 3.88], [1.67, 3.197, 0.248], [6.451, 3.925, 9.97], [9.801, 7.544, 5.758], [4.044, 2.577, 10.154], [2.74, 9.005, 8.241], [9.733, 10.79, 9.942], [2.969, 9.64, 3.71], [10.25, 0.013, 5.776], [5.448, 8.473, 8.016], [8.898, 5.336, 6.411], [3.816, 1.064, 7.159], [3.434, 7.062, 2.243], [4.996, 7.87, 10.639], [5.592, 9.741, 3.248], [4.067, 4.963, 0.812], [7.803, 8.617, 4.237], [9.95, 5.272, 4.135], [10.306, 7.969, 9.887], [1.623, 1.921, 9.163], [0.014, 1.167, 0.683], [3.424, 2.904, 5.084], [7.954, 0.796, 6.667], [6.459, 1.793, 1.956], [2.068, 7.459, 10.693], [0.551, 1.122, 3.368], [9.314, 7.251, 2.478], [1.185, 9.975, 1.939], [1.098, 6.577, 8.229], [5.281, 10.446, 10.931], [7.703, 8.931, 10.004], [4.932, 4.479, 3.29], [7.768, 3.4, 3.98], [2.487, 4.581, 9.337], [1.264, 9.218, 5.589], [7.266, 8.634, 1.709], [9.662, 9.468, 1.101], [1.369, 9.967, 10.261], [6.467, 10.887, 8.552], [6.655, 5.719, 1.255], [4.011, 8.468, 5.893], [4.419, 4.097, 7.483], [6.124, 2.73, 5.905], [10.369, 1.38, 7.899], [1.499, 3.623, 7.074], [2.866, 1.044, 1.716], [8.499, 2.078, 0.054], [4.502, 0.663, 4.602]], "Si": [[10.157, 5.963, 5.627], [2.521, 3.028, 9.884], [7.682, 4.577, 9.073], [3.458, 1.402, 5.629], [6.601, 8.432, 3.155], [7.143, 10.486, 7.144], [9.538, 1.258, 6.55], [10.301, 6.023, 2.735], [3.923, 8.166, 7.513]], "Ti": [[1.169, 8.021, 9.229], [2.185, 5.197, 7.372], [0.113, 10.406, 0.44], [5.864, 9.201, 9.77], [9.409, 9.326, 9.04], [7.684, 3.845, 5.734], [9.119, 9.239, 2.873], [1.344, 1.931, 1.826], [10.591, 9.24, 5.955], [1.177, 10.503, 3.814], [5.048, 5.893, 2.249], [4.679, 4.268, 5.724], [4.529, 9.877, 4.704]]}}, "structure_relaxed_by_dft": {"cubic_cell_side_angstrom": 11.048, "positions_angstrom": {"La": [[1.594, 0.122, 7.84], [6.936, 1.131, 4.169], [1.79, 5.526, 0.944], [7.661, 0.045, 0.619], [0.855, 3.213, 4.898], [5.679, 2.193, 8.345], [10.285, 2.581, 9.845], [2.373, 7.225, 4.396], [3.343, 9.223, 1.004], [7.891, 3.712, 1.521], [4.797, 5.627, 9.699], [4.368, 2.73, 1.61], [7.249, 7.22, 6.416], [8.464, 7.029, 0.249]], "O": [[6.16, 10.156, 5.894], [10.094, 4.999, 1.491], [8.284, 9.327, 7.363], [7.818, 3.474, 7.865], [8.411, 10.92, 2.884], [7.148, 6.088, 8.658], [5.757, 7.143, 3.59], [0.78, 6.51, 2.84], [9.524, 2.6, 5.673], [0.702, 5.718, 5.838], [6.377, 5.226, 5.7], [10.938, 9.313, 7.848], [1.975, 0.762, 5.391], [8.98, 4.733, 10.043], [1.726, 3.497, 2.733], [3.232, 5.445, 5.601], [3.698, 6.613, 7.821], [10.653, 9.411, 3.874], [1.654, 3.212, 0.243], [6.457, 3.931, 9.966], [9.798, 7.543, 5.759], [4.043, 2.594, 10.158], [2.731, 8.999, 8.238], [9.706, 10.798, 9.953], [2.959, 9.655, 3.7], [10.262, 0.001, 5.769], [5.442, 8.498, 8.011], [8.912, 5.328, 6.429], [3.833, 1.058, 7.15], [3.442, 7.068, 2.253], [4.999, 7.852, 10.636], [5.578, 9.729, 3.232], [4.059, 4.958, 0.83], [7.805, 8.618, 4.247], [9.961, 5.258, 4.152], [10.303, 7.976, 9.892], [1.614, 1.929, 9.159], [0.004, 1.169, 0.674], [3.441, 2.913, 5.091], [7.959, 0.788, 6.662], [6.434, 1.785, 1.96], [2.057, 7.473, 10.702], [0.528, 1.145, 3.359], [9.308, 7.238, 2.494], [1.168, 9.992, 1.932], [1.092, 6.577, 8.241], [5.272, 10.429, 10.95], [7.699, 8.929, 10.015], [4.964, 4.466, 3.287], [7.783, 3.39, 3.976], [2.482, 4.594, 9.334], [1.277, 9.216, 5.602], [7.274, 8.625, 1.715], [9.669, 9.452, 1.106], [1.347, 9.983, 10.234], [6.463, 10.901, 8.558], [6.644, 5.73, 1.249], [4.005, 8.464, 5.885], [4.454, 4.111, 7.486], [6.143, 2.726, 5.902], [10.374, 1.375, 7.896], [1.539, 3.622, 7.051], [2.844, 1.031, 1.712], [8.484, 2.085, 0.063], [4.495, 0.668, 4.572]], "Si": [[10.169, 5.963, 5.642], [2.512, 3.036, 9.882], [7.687, 4.584, 9.065], [3.464, 1.403, 5.62], [6.604, 8.427, 3.163], [7.132, 10.486, 7.147], [9.546, 1.25, 6.541], [10.297, 6.006, 2.744], [3.922, 8.166, 7.509]], "Ti": [[1.16, 8.036, 9.234], [2.181, 5.214, 7.382], [0.104, 10.412, 0.422], [5.855, 9.187, 9.78], [9.395, 9.329, 9.045], [7.7, 3.838, 5.733], [9.134, 9.232, 2.875], [1.331, 1.934, 1.822], [10.609, 9.232, 5.968], [1.17, 10.52, 3.798], [5.053, 5.892, 2.252], [4.689, 4.279, 5.722], [4.526, 9.878, 4.699]]}}, "run_times": ["melt and quench on the learned potential PET-MAD-S 1.6 (with VASP's single points, to correct its pressure), 6 runs (98 to 101 atoms): 5,763 to 11,976 s each on 4 vCPUs (AMD EPYC).", "r²SCAN+rVV10 relaxation in VASP, 6 runs (98 to 101 atoms): 455 to 1,362 s each on 16 vCPUs (AMD EPYC, Intel Xeon).", "r²SCAN response to a field in VASP, 4 runs (98 to 101 atoms): 2,800 to 3,387 s each on 16 vCPUs (AMD EPYC).", "r²SCAN+rVV10 force constants in VASP, 4 runs (98 to 101 atoms): 833 to 1,207 s each on 16 vCPUs (AMD EPYC).", "r²SCAN+rVV10 elastic constants in VASP, 6 runs (98 to 101 atoms): 1,222 to 4,411 s each on 16 vCPUs (AMD EPYC, Intel Xeon).", "HSE06 levels in VASP, 4 runs (98 to 101 atoms): 234 to 577 s each on 16 vCPUs (AMD EPYC).", "r²SCAN optical spectrum in VASP, 4 runs (98 to 101 atoms): 669 to 1,714 s each on 16 vCPUs (AMD EPYC, Intel Xeon)."]}